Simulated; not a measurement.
{"formula": "Ba2VO4", "space_group": "I4/mmm", "property": "dielectric response", "method": {"name": "r²SCAN+U (U = 1 eV on V) finite displacements for the vibrations and the Born charges, by forces and Berry phases, and HSE06 perturbation theory for the electronic permittivity, at 0 K, in its magnetic order and averaged over that order's domains", "program": "dft", "known_error": "In our tests of this method on magnetic insulators in which HSE06 gave a value, most of them with a U, the electronic permittivity was typically 5% from the measured one (12 crystals, whose mean errors reached 10%), and the static one typically 7% (15, many measured at room temperature, whose mean errors reached 21%)."}, "notes": ["Perturbation theory here doesn't take r²SCAN with spin, so the electronic permittivity is HSE06's, on the same structure.", "The indices and the reflectance, at normal incidence, hold well below the gap and above the vibrations, and the polarisability is by Clausius and Mossotti's relation. A single permittivity is a mean over directions, and the single index and the reflectance follow from the mean electronic permittivity. The principal indices are listed lowest first, and the birefringence is their spread.", "Tensors have x along a and y in the plane of a and b, and a Born tensor is that of the atom at its site's listed position, with a row for each direction of the field. An element's sites are numbered in the structure's order.", "The listed frequencies are harmonic, at Γ and transverse, with each degenerate set given once, and a negative one is imaginary. Stability away from Γ wasn't calculated.", "The remaining notes are on the crystal's structure and ground state.", "r²SCAN+U can choose the wrong magnetic order, or give one to a crystal that really has none.", "A U can give moments to a compound with one d electron that really has none, as it does the metal SrVO₃, and VO₂, whose ions really pair."], "caution": "Some of these results are doubtful; see the notes after them.", "values": {"static_permittivity": null, "electronic_permittivity": 4.49, "ionic_permittivity": null, "refractive_index": 2.12, "principal_refractive_indices": [2.108, 2.124, 2.124], "birefringence": 0.017, "reflectance_below_the_gap": 0.129, "electronic_polarisability_Å3_per_formula_unit": 13.6, "static_permittivity_tensor": null, "electronic_permittivity_tensor": [[4.51, 0, 0], [0, 4.51, 0], [0, 0, 4.44]], "born_charges_e": [{"site": "Ba", "mean": 2.73, "tensor": [[2.7, 0, 0], [0, 2.7, 0], [0, 0, 2.8]]}, {"site": "V", "mean": 5.54, "tensor": [[5.79, 0, 0], [0, 5.79, 0], [0, 0, 5.05]]}, {"site": "O1", "mean": -2.78, "tensor": [[-2.05, 0, 0], [0, -4.8, 0], [0, 0, -1.48]]}, {"site": "O2", "mean": -2.73, "tensor": [[-2.17, 0, 0], [0, -2.17, 0], [0, 0, -3.84]]}], "infrared_active_frequencies_cm-1": [-49, 173, 185, 322, 425, 458, 475], "permittivity_that_each_adds": null, "other_optical_frequencies_cm-1": [99, 157, 281, 338, 566], "highest_polar_longitudinal_frequency_cm-1": 678}, "structure": {"cell": {"a": 4.037, "c": 13.047}, "sites": [["Ba", "4e", 0, 0, 0.3596], ["V", "2a", 0, 0, 0], ["O", "4c", 0, 0.5, 0], ["O", "4e", 0, 0, 0.1441]], "relaxed_in": "r²SCAN+U (U = 1 eV on V)", "starting_structure": "a calculated one from the Alexandria database"}, "ground_state": {"method": "r²SCAN+U", "program": "dft", "energy_above_hull_meV_per_atom": 21, "magnetic_order": "antiferromagnetic"}, "notes_on_the_results": {"notes": ["The static permittivity is too unsure to count as a result. A vibration at Γ is imaginary, at 49i cm⁻¹, so in r²SCAN+U the crystal would distort, unless zero-point motion or heat holds it. The ions' response holds only at a minimum. Moving the atoms along the vibration at 49i cm⁻¹ would lower the space group to Imm2 or Fmm2, or further, depending on how its components are combined. From the electrons and the real vibrations alone, the static permittivity would be 8.76 in the plane of a and b and 15.7 along c, with a mean of 11.1. That leaves out a polar vibration that came out imaginary or at zero, so a real crystal's value may be far higher for a field along that vibration's dipole.", "The lowest optical vibration's kinetic energy is 68% O and 31% V, and the highest one's 99% O.", "By site, the lowest vibration's kinetic energy is 47% O2, 31% V and 21% O1.", "Where the gap without exact exchange is narrow or closed, as it is here, HSE06's electronic permittivity can be far off.", "The structure's symmetry forbids piezoelectricity.", "For comparison, the crystal was relaxed again and calculated wholly in PBEsol, with a U of 2.4 eV on V. Its volume there is 2.7% smaller. Its gap on the k-mesh is then 1.04 eV. That gives a mean electronic permittivity of 5.38 and a static one of 99.8, with the lowest vibration at 87 cm⁻¹. That relaxation, and any run in PBEsol with phonons or Berry phases, count in this record's times, but not in its values.", "The remaining notes are on the crystal's structure and ground state.", "The crystal lies 21 meV per atom above another structure of this formula, one from the Materials Project in space group P2_1/c.", "The lowest calculated mixture of competing phases rests on the fitted energy of V, with which that metal's compounds are usually off by 0.1 eV for each of its atoms, and seldom by over 0.3. Alloys and other metal-rich compounds of V are left out in r²SCAN+U, and one of them might lower the mixture."]}, "run_times": {"this_property": ["r²SCAN+U finite-difference Γ-point phonons with their ground state (14 atoms, 120 k-points, spin-polarised): 2.6 min on 16 vCPUs (AMD EPYC).", "r²SCAN+U single point with Berry-phase polarisation, 11 runs (14 atoms, 7×7×7 k-mesh, spin-polarised): 10 to 72 s each on 16 vCPUs (AMD EPYC), summing to 6.2 min.", "HSE06 single point (14 atoms, 36 k-points, spin-polarised): 2.0 min on 16 vCPUs (AMD EPYC).", "HSE06 DFPT permittivity and Born charges with their ground state (14 atoms, 36 k-points, further k-points of its own for the field's response, spin-polarised): 1.9 min on 32 vCPUs (AMD EPYC).", "PBEsol+U single point, 5 runs (14 atoms, spin-polarised): from 8 s (48 k-points) to 24 s (200 k-points) on 4 vCPUs (AMD EPYC), summing to 65 s.", "PBEsol+U search for the lowest filling of the orbitals, 2 runs (14 atoms, 3×3×3 k-mesh, spin-polarised, light settings): 6 to 44 s each on 4 vCPUs (AMD EPYC).", "PBEsol+U relaxation (14 atoms, 48 k-points, spin-polarised, 6 steps): 28 s on 4 vCPUs (AMD EPYC).", "PBEsol+U single point with band energies (14 atoms, 200 k-points, bands at 60 k-points, spin-polarised): 11 s on 16 vCPUs (AMD EPYC).", "PBEsol+U single point with band energies (14 atoms, 200 k-points, bands at 22 k-points, spin-polarised): 26 s on 4 vCPUs (AMD EPYC).", "PBEsol+U DFPT Γ-point phonons, permittivity and Born charges with their ground state (14 atoms, 120 k-points, further k-points of its own for the field's response, spin-polarised): 72 s on 16 vCPUs (AMD EPYC).", "PBEsol+U DFPT Γ-point phonons with their ground state (14 atoms, 432 k-points, spin-polarised): 1.9 min on 16 vCPUs (AMD EPYC).", "Together these used 4.9 vCPU-hours."]}}